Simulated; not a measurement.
{"formula": "SrHoAgTe3", "space_group": "P2_1/m", "property": "band gap", "method": {"name": "HSE06, without phonons or spin–orbit coupling, but for the values that name the coupling", "program": "our DFT code", "known_error": "In our tests on 80 compounds of Cu or Ag, HSE06 missed the measured gap by 0.35 eV on average, and was usually too narrow."}, "notes": ["Real 4f levels can lie within the gap, and absorb light below it.", "Coordinates of k are in the reciprocal axes of the conventional cell.", "The remaining notes are on the crystal's structure and ground state.", "Ho is calculated as trivalent, with its 4f electrons held in the core, so their moment and levels are left out. Its PAW file is pslibrary's, regenerated with an added f projector that was set by agreement with VASP.", "The ground state's values with spin–orbit coupling are our DFT code's without it, plus the changes that VASP finds in r²SCAN, since our DFT code can't add it with our PAW files that hold 4f electrons in the core."], "caution": "The crystal's structure or ground state is in some doubt; see the notes after the results.", "values": {"band_gap_eV": 1.22, "gap_type": "indirect", "valence_top_at": "Γ", "conduction_bottom_at": "zone-boundary point k = (0, 0, 0.5)", "least_direct_gap_eV": 1.29, "least_direct_gap_at": "Γ", "band_gap_with_spin_orbit_eV": 1.05, "least_direct_gap_with_spin_orbit_eV": 1.13}, "structure": {"cell": {"a": 8.83, "b": 4.383, "c": 9.929, "beta": 104.35}, "sites": [["Ag", "2e", 0.0814, 0.25, 0.0826], ["Sr", "2e", 0.1986, 0.25, 0.7524], ["Ho", "2e", 0.6786, 0.25, 0.6663], ["Te", "2e", 0.0928, 0.25, 0.3694], ["Te", "2e", 0.5656, 0.25, 0.3453], ["Te", "2e", 0.7381, 0.25, 0.9799]], "relaxed_in": "r²SCAN+rVV10", "starting_structure": "a calculated one from the Alexandria database"}, "ground_state": {"method": "r²SCAN+rVV10", "program": "our DFT code", "energy_above_hull_meV_per_atom": 0, "band_gap_eV": 0.87, "band_gap_with_spin_orbit_eV": 0.7, "magnetic_order_without_4f_moments": "none"}, "notes_on_the_results": {"notes": ["The gap with spin–orbit coupling is HSE06's, less the 0.17 eV that the coupling takes from the gap in VASP's r²SCAN on this structure. That is only an estimate, and may be too wide, since VASP's band edges weren't searched for. The least direct gap with it is estimated in the same way. The coupling can't be added in our DFT code, since our PAW files with 4f electrons in the core are only scalar-relativistic.", "The remaining notes are on the crystal's structure and ground state.", "The ground state's band edges weren't searched for again with spin–orbit coupling, so its gap with that may be too wide."]}, "run_times": {"this_property": ["Our DFT code, HSE06 single point with band energies (12 atoms, 48 k-points, bands at 2 k-points): 4.1 min on 16 vCPUs (Intel Xeon).", "Our DFT code, HSE06 single point (12 atoms, 48 k-points): 3.1 min on 16 vCPUs (Intel Xeon).", "Together these used 1.9 vCPU-hours."]}}